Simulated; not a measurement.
{"fragment": "CH3C", "formula": "C2H3", "face": "NiSi(010)", "about": "Part of a network of reactions for the thermal atomic layer deposition of NiSi on itself. The slab was cut from the crystal at rev-vdW-DF2's lattice (a = 5.156, b = 3.364, c = 5.600 Å), and is 6.7 Å thick, with its lowest 40% of atoms held and Ni and Si outermost. In rev-vdW-DF2 its surface energy is 16% above that of the lowest face that was tried, (111), at chemical potentials midway between those of the film's equilibria with its two neighbouring solids. In rev-vdW-DF2's tests of this slab with Cl, CO and an adatom, a finer k-mesh than the energies' moved an energy of adsorption by up to 0.01 eV (0.9%), a wider cell (where the site was the same) by 0.05 eV (3.9%), and more held layers by 0.03 eV (2.3%), where the percentages are of those energies' mean size. Large adsorbates in the wide cell also shift the top atoms sideways, by up to 0.5 Å, which those tests don't cover. ", "method": "Plane-wave PAW DFT. rev-vdW-DF2 made the structures and vibrations, from starts that learned potentials proposed, and r²SCAN+rVV10, optB88-vdW and RPBE are single points on those structures. optB88-vdW is close kin to rev-vdW-DF2, so their agreement shows little, and RPBE has no dispersion, so it binds large fragments too weakly. A star marks what is adsorbed. Each fragment is alone in its cell on a clean face, where a film that grows is crowded and rough. Energies are electronic, with no zero-point energy unless they say so. The slab is Ni40Si40, with its lowest 32 atoms held, in a cell of 1.16 nm² by 22.5 Å, with a dipole correction. Its k-mesh is 2×2 shifted for structures and 3×3 shifted for energies, which are extrapolated from a Gaussian smearing of 0.2 eV. Each energy had a search for lower electronic states. rev-vdW-DF2's also tested for a magnet, and the other methods have spin only where it found one. Free molecules and solids were relaxed in rev-vdW-DF2 too, in cells and meshes of their own, and each method has one cutoff for them and the slab. Atoms count as bonded within 1.22 times the sum of their covalent radii plus 0.1 Å, and hollows of different stacking aren't told apart. Wavenumbers are with the slab held still, so by the reduced mass the stretch of a bond to one of its atoms is too low, by up to about half where that atom is much the lighter.", "search": "The learned potential PET-MAD relaxed 40 starts, which were made by docking it at random sites. It then tried 16 changes to the lowest. Another learned potential relaxed 96 more starts. DFT relaxed 2 of the proposed structures.", "known_errors": ["Against 9 binding energies of H, O and small molecules on Ru, Rh and Ir, derived from measurements, the mean absolute error was 0.33 eV (29% of the mean size) in rev-vdW-DF2, 0.49 (43%) in r²SCAN+rVV10, 0.33 (29%) in optB88-vdW and 0.29 (25%) in RPBE. In rev-vdW-DF2, all of them were too strong. RPBE's error is mostly that of NH₃ and two alkanes, which it binds too weakly or not at all. In rev-vdW-DF2, 7 differences between them of over 0.2 eV (0.61 on average) were 25% off, and 100% had the right sign. So rev-vdW-DF2 missed our pass mark (0.2 eV and 25%, with differences under 50% off and 85% right in sign). Trends between faces are barely tested. No measured case had a halogen, a precursor or a large ligand, or was on Mo or a compound.", "A random 75 early fragments were searched again, about three times as hard and from another seed. In rev-vdW-DF2 that found a state over 0.1 eV lower (3% of a mean formation energy) in 6 of them, by at most 0.8 eV. The larger ones among them had had about 50 to 65 starts on PET-MAD, where later ones have 112."], "formation_energy_eV": {"reaction": "2 CH4(g) → CH3C* + 2.5 H2(g)", "rev-vdW-DF2": 1.44, "r²SCAN+rVV10": 1.53, "optB88-vdW": 1.42, "RPBE": 2.07, "range": "0.65 eV, 40% of their mean size (0.11 eV without RPBE)", "signs": "agree"}, "in_rev-vdW-DF2": {"bonded": "C to 1 Ni and 2 Si", "bonds_to_the_slab_Å": {"C1–Si(s)": [1.86, 1.9], "C1–Ni(s)": [2.15]}, "own_bonds_Å": {"C1–C2": 1.52, "C2–H3": 1.1, "C2–H4": 1.1, "C2–H5": 1.1}, "bader_charge_e": -1.45, "bader_charges_e": {"C1": -1.52, "C2": 0.04, "H3": 0.01, "H4": 0.01, "H5": 0.01}, "work_function_eV": {"clean": 5.01, "with_it": 4.79}, "d_band_centre_of_the_bonded_atoms_when_clean_eV": -1.77, "largest_move_of_a_slab_atom_Å": 0.19, "wavenumbers_cm-1": "121 173 186 321 369 600 969 1031 1035 1343 1417 1422 2903 2955 2982", "poses_and_their_eV_above_it_on_the_structures_mesh": [["C to 1 Ni and 2 Si", 0.0], ["C to 2 Ni and 1 Si", 0.43]], "structure_Å": "C1 0.00 0.00 1.00; C2 0.32 0.31 2.45; H3 -0.54 0.06 3.09; H4 1.19 -0.26 2.81; H5 0.54 1.38 2.60; Si(s) 0.38 -1.58 0.10; Si(s) -1.37 0.90 0.04; Ni(s) 1.85 0.18 -0.09"}, "run_times": ["a search for a fragment's poses with the learned potential PET-MAD (85 atoms): 294 s on 16 vCPUs (Intel Xeon).", "relaxations with a learned potential, and not DFT (85 atoms): 12 s on one shared H100.", "rev-vdW-DF2 relaxation of a slab, 3 runs (80 to 85 atoms): 40 to 202 s each on 16 vCPUs (Intel Xeon).", "rev-vdW-DF2 single point on a slab, with a search for lower electronic states, 3 runs (80 to 85 atoms): 25 to 288 s each on 16 vCPUs (AMD EPYC, Intel Xeon).", "r²SCAN+rVV10 single point on a slab, with a search for lower electronic states, 2 runs (80 to 85 atoms): 243 to 459 s each on 16 vCPUs (Intel Xeon).", "optB88-vdW single point on a slab, with a search for lower electronic states, 2 runs (80 to 85 atoms): 48 to 52 s each on 16 vCPUs (AMD EPYC, Intel Xeon).", "RPBE single point on a slab, with a search for lower electronic states, 2 runs (80 to 85 atoms): 28 to 47 s each on 16 vCPUs (AMD EPYC).", "rev-vdW-DF2 force constants of an adsorbate by finite differences in the DFT code (85 atoms): 461 s on 16 vCPUs (AMD EPYC)."]}